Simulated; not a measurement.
{"formula": "EuAmZrVO6", "space_group": "Cm", "property": "orbital make-up of the electronic states", "method": {"name": "r²SCAN+U (U = 1 eV on V), with Löwdin's projections of the states", "program": "our DFT code", "known_error": "In our tests on eleven compounds of Cr to Ni, VASP's U, which acts on other orbitals than our DFT code's, gave the d states 1 to 9 points more of the valence edge, in one made the lowest empty state another band's, and moved the d states' centre up by up to 0.4 eV and the anion's p down by up to 0.6 in the five where those were compared, while another choice of orbitals often changes a share by 10 to 60% of itself."}, "notes": ["Our DFT code projects the states on free atoms' orbitals, made orthogonal by Löwdin's method, and our own script averages over energy, so counts and shares are approximate.", "A shell's centre is the mean energy of the middle 80% of its filled states, over all its element's atoms, and its marks are the means around their 10% and 90% points. Its count includes its share of the bonds, so a formally empty shell has one too.", "What a shell has below the lowest energy that is counted, as in the 2s bands of N, O and F, is left out, so its count can be short.", "Energies are from the Fermi level, and states are counted down to −12 eV. A shell may have gaps between its marks, so its centre is a mean and needn't be a level. Weight in a distant band can pull a mark far out, and the centre too.", "The U lowers the filled states of the shell that it acts on and raises the empty ones, so these figures depend on its size.", "In reality the 5f states of Am are much changed by spin–orbit coupling and by correlation, which are left out, so their figures are only a rough guide.", "Densities of states are of both spins, and are converged to about 5%, except beside narrow peaks and in dips. Those at the Fermi level are averaged over about 0.1 eV, so beside a steep edge they take in its tail.", "The rest of the states lies in shells that aren't named, such as most elements' outer s, or in no orbital, as between the atoms. Most metals' empty p shells aren't projected on, so their neighbours' counts and shares take in part of that weight.", "The d shells of Eu and Am are wide enough to take in part of the neighbours' states, so their weight in the filled states and at the Fermi level can be too high.", "These states are calculated without spin–orbit coupling, which would split Eu 4f.", "The remaining notes are on the crystal's structure and ground state.", "Nearly all the compounds of Am from which the hull is built are copies of like elements' compounds, so a missing competing phase is likelier than usual.", "r²SCAN can make the volume of a compound of divalent Eu 5% too small.", "A partly filled 5f shell has several states in r²SCAN, and a calculation can end in one that is up to 0.1 eV per atom above the lowest, with another gap and another ranking of the magnetic orders. In our tests against measurement, r²SCAN bound trivalent americium too weakly, by about 0.8 eV for each Am atom, and tetravalent by 0.4. So it can make americium divalent where it really isn't.", "The ground state's moments on americium are the spins alone, without the orbital moments that spin–orbit coupling brings. In trivalent americium, the usual kind, the orbital moment cancels the spin, so americium may really have no moment.", "r²SCAN+U can choose the wrong magnetic order, or give one to a crystal that really has none.", "With a U, an order of the d orbitals can distort a crystal far more than it really does."], "caution": "The crystal's structure or ground state is in some doubt; see the notes after the results.", "structure": {"cell": {"a": 9.745, "b": 5.622, "c": 5.704, "beta": 125.34}, "sites": [["Eu", "2a", 0, 0, 0], ["Am", "2a", 0.4938, 0, 0.4627], ["Zr", "2a", 0.2472, 0, 0.7334], ["V", "2a", 0.7478, 0, 0.2349], ["O", "2a", 0.5017, 0, 0.8934], ["O", "2a", 0.9932, 0, 0.5705], ["O", "4b", 0.1942, 0.2566, 0.4283], ["O", "4b", 0.3008, 0.252, 0.0453]], "relaxed_in": "r²SCAN+U (U = 1 eV on V)", "starting_structure": "a guess, made by putting other elements into another crystal's structure, with its cell estimated from like compounds, by learned potentials and a fit to DFT's volumes"}, "values": {"filled_shells": {"Eu 5d": {"electrons_per_atom": 0.9, "centre_eV": -5.04, "lower_mark_eV": -6.5, "upper_mark_eV": -3.1}, "Eu 4f": {"electrons_per_atom": 6.7, "centre_eV": -0.47, "lower_mark_eV": -0.7, "upper_mark_eV": -0.2}, "Am 6d": {"electrons_per_atom": 1.0, "centre_eV": -5.17, "lower_mark_eV": -6.5, "upper_mark_eV": -3.0}, "Am 5f": {"electrons_per_atom": 6.4, "centre_eV": -0.78, "lower_mark_eV": -1.9, "upper_mark_eV": -0.4}, "Zr 4d": {"electrons_per_atom": 1.8, "centre_eV": -5.69, "lower_mark_eV": -6.7, "upper_mark_eV": -3.6}, "V 3d": {"electrons_per_atom": 3.1, "centre_eV": -3.13, "lower_mark_eV": -6.3, "upper_mark_eV": -0.7}, "O 2p": {"electrons_per_atom": 4.9, "centre_eV": -4.72, "lower_mark_eV": -6.3, "upper_mark_eV": -3.3}}, "states_at_the_fermi_level_per_eV_per_atom": 0.84, "mean_states_per_eV_per_atom_in_ranges_from_the_fermi_level": {"−1.5 to 0 eV": 1.0, "−0.3 to 0 eV": 0.64, "0 to 0.3 eV": 0.35, "0 to 1.5 eV": 0.14}, "shares_at_the_fermi_level_percent": {"Eu 4f": 52, "Am 5f": 37, "O 2p": 5, "V 3d": 4, "Am 6d": 1, "Eu 5d": 1, "the rest": 1}, "states_at_the_fermi_level_per_eV_per_atom_of_its_element": {"Eu 5d": 0.047, "Eu 4f": 4.32, "Am 6d": 0.097, "Am 5f": 3.11, "Zr 4d": 0.034, "V 3d": 0.32, "O 2p": 0.064}}, "ground_state": {"method": "r²SCAN+U", "program": "our DFT code", "energy_above_hull_meV_per_atom": 18, "magnetic_order": "ferromagnetic", "kind_of_order_is_decided_in_this_method": false}, "notes_on_the_results": {"notes": ["Within 1.5 eV of the Fermi level the density of states, per eV and atom and averaged over about 0.1 eV, is highest (2.22) at −0.65 eV. It stays above half of that from −1.03 to −0.28 eV. Unaveraged, it is under 0.002, as in a gap or a very light band, from about +0.93 to +1.23 eV.", "The remaining notes are on the crystal's structure and ground state.", "The crystal's relaxation began in space group F-43m with 10 atoms in the primitive cell, and didn't keep that symmetry.", "The magnetic order is undecided, since the lowest states are too close to rank with confidence.", "The electrons with a U may settle in several states, and this is the lowest that a search found in this cell.", "r²SCAN puts europium's filled 4f states too high, which often closes a gap, and then makes its magnetic order unreliable. In that functional the crystal's electrons nearly fill whole bands, so the real one may well be a semiconductor. r²SCAN puts the filled 5f levels of americium too high and the empty ones too low, which can close a gap, and then makes its magnetic order unreliable."]}, "run_times": {"this_property": ["Our DFT code, r²SCAN+U single point with density of states (10 atoms, 9×9×9 k-mesh, 16×16×16 k-mesh for the density of states, spin-polarised): 8.6 min on 16 vCPUs (Intel Xeon)."]}}